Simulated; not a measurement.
{"formula": "Ba6Ca2Ru3TaO18", "space_group": "Cm", "property": "a calculation that gave no result", "of": {"calculation": "a slab", "settings": {"faces": 3, "most_electrons": 3000, "hybrid_electrons": 1650, "states": true, "thickness": 12, "hybrid": true}, "face": "(1 1 -1)", "cut": "1 of 2"}, "method": {"name": "a slab, for the crystal as relaxed in r²SCAN", "program": "dft"}, "notes": ["The remaining notes are on the crystal's structure and ground state.", "The magnetic orders were compared without spin–orbit coupling, which is strong on Ru, and can change which is lowest.", "r²SCAN can choose the wrong magnetic order, or give one to a crystal that really has none."], "caution": "The crystal's structure or ground state is in some doubt; see the notes after the results.", "structure": {"cell": {"a": 10.288, "b": 5.931, "c": 14.692, "beta": 91.18}, "sites": [["Ba", "2a", 0, 0, 0], ["Ba", "2a", 0.0059, 0, 0.6961], ["Ba", "2a", 0.3299, 0, 0.5013], ["Ba", "2a", 0.3372, 0, 0.1903], ["Ba", "2a", 0.6626, 0, 0.3378], ["Ba", "2a", 0.6723, 0, 0.8434], ["Ca", "2a", 0.6689, 0, 0.0904], ["Ca", "2a", 0.6687, 0, 0.5929], ["Ru", "2a", 0.0071, 0, 0.2463], ["Ru", "2a", 0.3301, 0, 0.9331], ["Ru", "2a", 0.3441, 0, 0.7501], ["Ta", "2a", 0.9926, 0, 0.4369], ["O", "2a", 0.1484, 0, 0.3483], ["O", "2a", 0.1878, 0, 0.8324], ["O", "2a", 0.4775, 0, 0.0105], ["O", "2a", 0.5065, 0, 0.6928], ["O", "2a", 0.8231, 0, 0.486], ["O", "2a", 0.861, 0, 0.1671], ["O", "4b", 0.0615, 0.2399, 0.5073], ["O", "4b", 0.0932, 0.2325, 0.1833], ["O", "4b", 0.2448, 0.2333, 0.9951], ["O", "4b", 0.2745, 0.2317, 0.6755], ["O", "4b", 0.4115, 0.2257, 0.8453], ["O", "4b", 0.4261, 0.2756, 0.3328]], "relaxed_in": "r²SCAN", "starting_structure": "a calculated one from the Materials Project"}, "ground_state": {"method": "r²SCAN", "program": "dft", "energy_above_hull_meV_per_atom": 10, "magnetic_order": "antiferromagnetic"}, "notes_on_the_results": {"notes": ["The slab of (1 1 -1) gave no values. A run needed more time or memory than it was given.", "The remaining notes are on the crystal's structure and ground state.", "The crystal's relaxation began in space group P3m1 with 30 atoms in the primitive cell, and didn't keep that symmetry.", "Without a U, the gap in r²SCAN of a compound with moments on an open d shell can be several times too narrow."]}, "run_times": {"this_calculation": ["The learned potential PET-OMat, first guess at the structure, which DFT may not use (60 atoms): 24 s on 4 vCPUs (AMD EPYC).", "The learned potential PET-OMat, screening and relaxations of candidate slabs, 9 runs: from 10 s (at most 96 atoms) to 20 min (at most 200 atoms, 11 faces) on 16 vCPUs (AMD EPYC), summing to 38 min.", "r²SCAN single point, 16 runs (spin-polarised): from 32 min (180 atoms, 8 k-points, cell with vacuum) to 5.0 h (180 atoms, 40 k-points, cell with vacuum) on 32 vCPUs, summing to 22 h.", "r²SCAN single point, 11 runs (spin-polarised): from 2.5 min (60 atoms, 20 k-points) to 39 min (120 atoms, 8 k-points, cell with vacuum) on 16 vCPUs, summing to 2.0 h.", "r²SCAN single point, out of memory (300 atoms, 20 k-points, spin-polarised, cell with vacuum): 13 s on 16 vCPUs (AMD EPYC).", "r²SCAN single point, out of memory (300 atoms, 4 k-points, spin-polarised, cell with vacuum): 5 s on 32 vCPUs (Intel Xeon).", "r²SCAN single point, with its SCF unconverged, 2 runs (300 atoms, 4 k-points, spin-polarised, cell with vacuum): 2.3 to 3.7 h each on 32 vCPUs (Intel Xeon).", "r²SCAN single point, with its SCF unconverged (120 atoms, 8 k-points, spin-polarised, cell with vacuum): 2.2 h on 16 vCPUs (Intel Xeon).", "r²SCAN relaxation in a fixed cell, 4 runs (spin-polarised, cell with vacuum): from 11 min (60 atoms, 6 k-points, 8 steps) to 3.7 h (120 atoms, 12 k-points, 9 steps) on 16 vCPUs, summing to 4.4 h.", "r²SCAN relaxation in a fixed cell, 2 runs (120 atoms, 28 k-points, spin-polarised, cell with vacuum): 47 min (3 steps) and 98 min (10 steps) on 32 vCPUs (AMD EPYC).", "r²SCAN single point with band energies, 2 runs (120 atoms, 60 k-points, bands at 18 k-points, spin-polarised, cell with vacuum): 46 to 87 min each on 32 vCPUs.", "r²SCAN single point with band energies (60 atoms, 10 k-points, bands at 1 k-point, spin-polarised): 1.7 min on 16 vCPUs (AMD EPYC).", "HSE06 single point with band energies (60 atoms, 6 k-points, bands at 4 k-points, spin-polarised): 21 min on 32 vCPUs (AMD EPYC).", "HSE06 single point, 2 runs (60 atoms, 8 k-points, spin-polarised, cell with vacuum): 46 to 78 min each on 32 vCPUs (AMD EPYC).", "Together these used 1273 vCPU-hours."]}}